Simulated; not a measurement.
{"formula": "CsNaHgSe", "space_group": "P4/nmm", "property": "orbital make-up of the electronic states", "method": {"name": "r²SCAN+rVV10, with Löwdin's projections of the states", "program": "our DFT code", "known_error": "In our tests on 61 crystals, our DFT code and VASP agreed within 0.05 eV on a centre and 1 point on a share nine times in ten, but another choice of orbitals often changes a share by 10 to 60% of itself, and typically moves a centre by 0.1 eV, or by 0.3 for an early metal's d and 0.7 for a metal's p."}, "notes": ["Our DFT code projects the states on free atoms' orbitals, made orthogonal by Löwdin's method, and our own script averages over energy, so counts and shares are approximate.", "A shell's centre is the mean energy of the middle 80% of its filled states, over all its element's atoms, and its marks are the means around their 10% and 90% points. Its count includes its share of the bonds, so a formally empty shell has one too.", "Energies are from the valence-band top, and states are counted down to −17 eV. A shell may have gaps between its marks, so its centre is a mean and needn't be a level. Weight in a distant band can pull a mark far out, and the centre too.", "The shares of the highest filled and the lowest empty state are means over any states that are degenerate with them. Those within 0.3 eV can differ, since a flatter band nearby can outweigh that state.", "The empty d shell of Cs isn't projected on, so the other atoms' shares take in part of that weight.", "These states are calculated without spin–orbit coupling, which would split Cs 5p, Hg 5d and Se 4p, and could mix or swap the make-up of the band edges.", "The remaining notes are on the crystal's structure and ground state.", "With spin–orbit coupling a gap in r²SCAN+rVV10 is usually too narrow, so it needn't be nearer the real one than the gap without."], "caution": "Some of these results are doubtful; see the notes after them.", "structure": {"origin_choice": 2, "cell": {"a": 4.812, "c": 11.62}, "sites": [["Cs", "2c", 0.25, 0.25, 0.2475], ["Na", "2a", 0.75, 0.25, 0], ["Hg", "2b", 0.75, 0.25, 0.5], ["Se", "2c", 0.25, 0.25, 0.8586]], "relaxed_in": "r²SCAN+rVV10", "starting_structure": "a calculated one from the Alexandria database"}, "values": {"filled_shells": {"Cs 5p": {"electrons_per_atom": 6.0, "centre_eV": -8.39, "lower_mark_eV": -8.7, "upper_mark_eV": -8.0}, "Hg 5d": {"electrons_per_atom": 10.0, "centre_eV": -6.98, "lower_mark_eV": -7.4, "upper_mark_eV": -6.7}, "Se 4p": {"electrons_per_atom": 5.4, "centre_eV": -0.6, "lower_mark_eV": -1.2, "upper_mark_eV": -0.2}}, "shares_within_0.3_eV_of_the_valence_band_top_percent": {"Se 4p": 95, "the rest": 5}, "shares_within_0.3_eV_of_the_conduction_band_bottom_percent": {"Se 4p": 11, "the rest": 89}, "shares_of_the_highest_filled_state_percent": {"Se 4p": 97, "the rest": 3}, "shares_of_the_lowest_empty_state_percent": {"Se 4p": 6, "the rest": 94}}, "ground_state": {"method": "r²SCAN+rVV10", "program": "our DFT code", "energy_above_hull_meV_per_atom": 99, "magnetic_order": "none"}, "notes_on_the_results": {"notes": ["The highest energy at which Cs 5p holds most of the states is −8.15 eV, and the next band begins 0.55 eV above that.", "The rest of the states lies in shells that aren't named, such as most elements' outer s, or in no orbital, as between the atoms. At the conduction-band bottom it is so large that the named shells are a poor description. Most metals' empty p shells aren't projected on, so their neighbours' counts and shares take in part of that weight.", "The remaining notes are on the crystal's structure and ground state.", "In r²SCAN+rVV10, a gap as narrow as this crystal's is often half the real one, or less.", "Spin–orbit coupling takes the ground state's density of states at the Fermi level from 0.00 to 0.08 per eV per atom."]}, "run_times": {"this_property": ["Our DFT code, r²SCAN+rVV10 single point with density of states (8 atoms, 108 k-points, 720-point k-mesh for the density of states): 19 s on 16 vCPUs (Intel Xeon)."]}}